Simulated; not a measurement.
{"formula": "Ba4CaTe5", "space_group": "R-3m", "property": "phonon spectrum", "method": {"name": "harmonic phonons by finite displacements in r²SCAN+rVV10", "program": "The DFT code for the forces and phonopy 4.13 for the interpolation, with our own scripts for the force constants and sums", "known_error": "In our tests of r²SCAN on insulators without moments, the highest optical frequency at Γ, without any longitudinal shift, was typically 1.3% from the measured one (91 crystals) and the entropy at 298 K 1.2% (62), with nine in ten within about 6 and 4%, but one soft polar mode was 30% too low."}, "notes": ["The force constants are from frozen waves at 4 distinct wavevectors, on a superlattice that is at least 9 Å across.", "The LO–TO splitting is from Born charges and ε∞ found by perturbation theory with r²SCAN.", "The optical frequencies at Γ are without the shift of the longitudinal modes.", "On a superlattice under 10 Å across the displacements may be off by 5% or more, since it has few of the long waves on which they rest.", "The sums over the modes are given whether or not the crystal survives to each temperature, and leave out anharmonicity and thermal expansion.", "An instability between the calculated wavevectors could be missed, as could a weak one to a uniform strain.", "The Debye temperature is that of a Debye spectrum with the same mean frequency, and can lie far from the usual one, which rests on the sound waves.", "The dispersion's lines are in the reciprocal axes of the conventional cell, and run from Γ up to the wave that doubles the primitive cell. A point with * is interpolated, which is least sure for the lowest branches, and can make a real mode imaginary. At ζ = 0 the longitudinal modes have their shift for that direction. On a superlattice under 10 Å across, a low mode with * can be off by half or more, as one was in our test of HfVGe.", "Wavevectors q are in the reciprocal axes of the conventional cell.", "The values leave out spin–orbit coupling.", "The remaining notes are on the crystal's structure and ground state.", "The gap in r²SCAN+rVV10 is typically 20 to 30% too narrow, by our tests.", "With spin–orbit coupling a gap in r²SCAN+rVV10 is usually too narrow, so it needn't be nearer the real one than the gap without."], "structure": {"cell": {"a": 4.863, "c": 59.753}, "sites": [["Ba", "6c", 0, 0, 0.2012], ["Ba", "6c", 0, 0, 0.3963], ["Ca", "3a", 0, 0, 0], ["Te", "3b", 0, 0, 0.5], ["Te", "6c", 0, 0, 0.0975], ["Te", "6c", 0, 0, 0.3051]], "relaxed_in": "r²SCAN+rVV10", "starting_structure": "a calculated one from the Alexandria database"}, "values": {"has_imaginary_modes": false, "highest_frequency_cm-1": 194, "optical_frequencies_at_gamma_cm-1": [37, 37, 40, 40, 51, 54, 66, 66, 73, 73, 89, 89, 91, 91, 94, 95, 98, 98, 100, 100, 106, 126, 134, 134, 134, 141, 188], "highest_longitudinal_frequency_at_gamma_cm-1": 194, "frequencies_at_zone_boundary_cm-1": {"q = (0, 0, 3/2)": [19, 19, 21, 21, 26, 28, 53, 53, 57, 57, 74, 78, 80, 80, 84, 84, 95, 95, 97, 97, 100, 100, 104, 124, 134, 134, 134, 140, 145, 194], "q = (0, 1/2, 1)": [43, 44, 50, 58, 60, 65, 67, 69, 71, 75, 77, 79, 81, 87, 88, 92, 94, 100, 103, 103, 103, 106, 107, 110, 112, 114, 117, 131, 134, 169], "q = (1/2, 0, 1/2)": [43, 48, 49, 51, 59, 67, 68, 70, 71, 74, 76, 83, 83, 84, 85, 94, 95, 99, 102, 103, 104, 105, 108, 110, 111, 115, 117, 131, 134, 169]}, "dispersion_cm-1": {"(ζ, 0, 0)": {"ζ = 0": [0, 0, 0, 37, 37, 40, 40, 51, 54, 66, 66, 73, 73, 89, 89, 91, 91, 93, 95, 98, 98, 100, 106, 114, 126, 134, 134, 141, 166, 188], "ζ = 3/4*": [37, 38, 44, 45, 48, 53, 53, 62, 69, 70, 74, 78, 80, 82, 92, 93, 94, 98, 98, 102, 104, 104, 107, 111, 113, 116, 129, 133, 158, 173], "ζ = 3/2": [43, 44, 50, 58, 60, 65, 67, 69, 71, 75, 77, 79, 81, 87, 88, 92, 94, 100, 103, 103, 103, 106, 107, 110, 112, 114, 117, 131, 134, 169]}, "(ζ, ζ, 0)": {"ζ = 0": [0, 0, 0, 37, 37, 40, 40, 51, 54, 66, 66, 73, 73, 89, 89, 91, 91, 93, 95, 98, 98, 100, 106, 114, 126, 134, 134, 141, 166, 188], "ζ = 1/3*": [57, 57, 59, 59, 62, 62, 63, 67, 67, 77, 85, 86, 86, 88, 89, 92, 92, 96, 97, 100, 105, 106, 107, 108, 110, 111, 111, 140, 146, 146], "ζ = 1/2": [43, 44, 50, 58, 60, 65, 67, 69, 71, 75, 77, 79, 81, 87, 88, 92, 94, 100, 103, 103, 103, 106, 107, 110, 112, 114, 117, 131, 134, 169]}, "(0, 0, ζ)": {"ζ = 0": [0, 0, 0, 37, 37, 40, 40, 51, 54, 66, 66, 73, 73, 89, 89, 91, 91, 93, 96, 98, 98, 100, 100, 126, 133, 134, 134, 141, 145, 194], "ζ = 3/4*": [10, 10, 13, 29, 29, 40, 47, 47, 62, 62, 65, 76, 76, 86, 86, 86, 93, 93, 98, 98, 100, 100, 102, 125, 134, 134, 134, 141, 145, 194], "ζ = 3/2": [19, 19, 21, 21, 26, 28, 53, 53, 57, 57, 74, 78, 80, 80, 84, 84, 95, 95, 97, 97, 100, 100, 104, 124, 134, 134, 134, 140, 145, 194]}}, "density_of_states": {"bin_width_cm-1": 10, "percent_of_modes": [0, 0, 1, 2, 7, 9, 11, 8, 11, 14, 17, 8, 2, 5, 1, 1, 2, 1, 0, 0]}, "mean_frequency_cm-1": 89, "mean_frequency_by_element_cm-1": {"Ba": 84, "Ca": 139, "Te": 84}, "debye_temperature_of_the_mean_frequency_K": 171, "widest_gap_cm-1": 0, "zero_point_energy_meV_per_atom": 16.6, "vibrational_free_energy_meV_per_atom": {"50 K": 15, "100 K": 7, "200 K": -25, "298 K": -69, "600 K": -249, "1000 K": -547}, "vibrational_entropy_J_per_K_mol_atoms": {"50 K": 9.2, "100 K": 22.1, "200 K": 38.1, "298 K": 47.8, "600 K": 65.1, "1000 K": 77.8}, "isochoric_heat_capacity_J_per_K_mol_atoms": {"50 K": 14.9, "100 K": 21.6, "200 K": 24.0, "298 K": 24.5, "600 K": 24.8, "1000 K": 24.9}, "isochoric_specific_heat_at_298_K_J_per_g_K": 0.2, "mean_on_site_force_constant_N_per_m": {"Ba": 62, "Ca": 48, "Te": 58}, "rms_displacement_along_one_axis_at_298_K_Å": {"Ba": 0.109, "Ca": 0.118, "Te": 0.11}, "rms_displacement_along_one_axis_at_0_K_Å": {"Ba": 0.041, "Ca": 0.058, "Te": 0.042}, "rms_displacement_by_axis_at_298_K_Å": {"Ba": {"c": 0.111, "perpendicular to c": 0.108}, "Ca": {"c": 0.115, "perpendicular to c": 0.12}, "Te": {"c": 0.11, "perpendicular to c": 0.11}}}, "ground_state": {"method": "r²SCAN+rVV10", "program": "dft", "energy_above_hull_meV_per_atom": 18, "magnetic_order": "none"}, "notes_on_the_results": {"notes": ["The zone's boundary is listed only where a wave doubles the cell. The softest mode there has 53% of its kinetic energy on Ba and 47% on Te, and moves the atoms mostly perpendicular to c.", "The spectrum has no gap wider than 6 cm⁻¹."]}, "run_times": {"this_property": ["r²SCAN+rVV10 single point (10 atoms, 128 k-points): 20 s on 4 vCPUs (AMD EPYC).", "r²SCAN+rVV10 single point, 39 runs: from 14 s (10 atoms, 128 k-points) to 52 s (20 atoms, 64 k-points) on 16 vCPUs, summing to 23 min.", "r²SCAN DFPT permittivity and Born charges with their ground state (10 atoms, 49 k-points, further k-points of its own for the field's response): 45 s on 16 vCPUs (AMD EPYC).", "phonopy, phonon spectrum and thermal properties from given force constants (10 atoms): 2 s on 4 vCPUs (Intel Xeon).", "phonopy, phonon density of states from given force constants (10 atoms): 2 s on 4 vCPUs (Intel Xeon).", "phonopy, phonon dispersion from given force constants (10 atoms): 2 s on 4 vCPUs (Intel Xeon).", "Together these used 6.5 vCPU-hours."]}}